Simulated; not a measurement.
{"formula": "C13H15O4P", "space_group": "P2_1", "property": "band gap under pressure", "method": {"name": "r²SCAN+rVV10, from cells of slightly less and more volume with the shape and atoms relaxed, at 0 K", "program": "dft", "known_error": "In our tests of r²SCAN on nine mostly stiff crystals without moments, the gap's dE/d ln V was on average 1.0 eV from the measured one and its dE/dP 7 meV per GPa, though a soft crystal's error per GPa can be many times that."}, "notes": ["Its molecules, chains or layers are only weakly bound to one another, so the modulus, and any slope per GPa, is rough.", "The remaining notes are on the crystal's structure and ground state.", "In a crystal of molecules, the gap in r²SCAN+rVV10 was typically 35 to 45% narrower than by G₀W₀ in our tests."], "caution": "Some of these results are doubtful; see the notes after them.", "structure": {"cell": {"a": 7.974, "b": 6.075, "c": 12.285, "beta": 95.54}, "sites": [["C", "2a", 0.0295, 0, 0.1841], ["C", "2a", 0.0698, 0.2081, 0.3642], ["C", "2a", 0.0998, 0.0184, 0.3022], ["C", "2a", 0.132, 0.2255, 0.4721], ["C", "2a", 0.1534, 0.5799, 0.8383], ["C", "2a", 0.1942, 0.8493, 0.3519], ["C", "2a", 0.2306, 0.0557, 0.524], ["C", "2a", 0.2618, 0.8637, 0.4622], ["C", "2a", 0.2992, 0.0729, 0.6344], ["C", "2a", 0.3614, 0.6937, 0.514], ["C", "2a", 0.3968, 0.9046, 0.6806], ["C", "2a", 0.4275, 0.7131, 0.6205], ["C", "2a", 0.4585, 0.1024, 0.849], ["H", "2a", -0.0051, 0.3416, 0.3266], ["H", "2a", 0.036, 0.8277, 0.1589], ["H", "2a", 0.0454, 0.4766, 0.0771], ["H", "2a", 0.1059, 0.3714, 0.5185], ["H", "2a", 0.1633, 0.758, 0.8302], ["H", "2a", 0.2049, 0.5352, 0.9208], ["H", "2a", 0.2314, 0.5054, 0.7801], ["H", "2a", 0.2172, 0.7008, 0.306], ["H", "2a", 0.2742, 0.2204, 0.6796], ["H", "2a", 0.3277, 0.1303, 0.8644], ["H", "2a", 0.4138, 0.2041, 0.1613], ["H", "2a", 0.3862, 0.547, 0.468], ["H", "2a", 0.4657, 0.5726, 0.074], ["H", "2a", 0.5071, 0.5849, 0.6592], ["H", "2a", 0.5097, 0.2427, 0.8078], ["P", "2a", 0.1558, 0.1466, 0.0928], ["O", "2a", 0.1018, 0.0892, 0.9763], ["O", "2a", 0.1472, 0.398, 0.1186], ["O", "2a", 0.3458, 0.0847, 0.1235], ["O", "2a", 0.472, 0.9067, 0.7853]], "relaxed_in": "r²SCAN+rVV10", "starting_structure": "a measured one from the Crystallography Open Database"}, "values": {"gap_slope_with_pressure_meV_per_GPa": -84.0, "gap_slope_with_log_volume_eV": 1.13, "least_direct_gap_slope_with_log_volume_eV": 0.93, "hydrostatic_bulk_modulus_GPa": 13.5}, "ground_state": {"method": "r²SCAN+rVV10", "program": "dft", "energy_above_hull_meV_per_atom": 132, "band_gap_eV": 3.12, "magnetic_order": "none"}, "notes_on_the_results": {"notes": ["With 2% less and more volume (steps of 0.02 in ln V), and the shape and atoms relaxed, the pressure changes by +0.29 and −0.25 GPa, which is a bulk modulus of 13.5 GPa. Each 1% of volume changes a by 0.51%, b by 0.37% and c by 0.16%, and the angles too.", "The r²SCAN+rVV10 gap changes by −23 meV when squeezed and by +22 meV when stretched, so dE/d ln V is 1.13 eV and dE/dP is −84.0 meV per GPa.", "The least direct gap changes by −19 meV when squeezed and by +18 meV when stretched, so its dE/d ln V is 0.93 eV and its dE/dP is −69.0 meV per GPa.", "A slope of under 1 eV in the volume is within the method's error, so even its sign is unsure.", "The remaining notes are on the crystal's structure and ground state.", "Its volume ends 5% smaller than in the measured structure from which it began. The calculation leaves out thermal and zero-point expansion."]}, "run_times": {"this_property": ["r²SCAN+rVV10 relaxation in a fixed cell, 9 runs (66 atoms, 72 k-points): from 57 s (1 step) to 3.1 min (10 steps) on 16 vCPUs (Intel Xeon), summing to 20 min.", "r²SCAN+rVV10 single point with band energies, 3 runs (66 atoms, 18 k-points): from 28 s (bands at 41 k-points) to 32 s (bands at 29 k-points) on 16 vCPUs (Intel Xeon), summing to 92 s.", "Together these used 5.6 vCPU-hours."]}}